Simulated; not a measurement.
{"formula": "Ag2IrF6", "space_group": "P4_2/mnm", "property": "lattice thermal conductivity", "of": {"temperature_K": 300}, "method": {"name": "harmonic phonons by finite displacements in r²SCAN", "program": "Our DFT code for the forces and phonopy 4.13 for the interpolation, with our own scripts for the force constants and sums", "known_error": "In our tests of r²SCAN, 11 of 136 crystals with a measured structure had an imaginary mode, and in 7 crystals whose lowest mode was at 20i to 73i cm⁻¹, VASP's lay within 9 cm⁻¹ of it."}, "notes": ["Its magnetic state has less symmetry than its space group, as has any distortion that comes with it, which can split modes, and where it makes two kinds of one named point, the softer is listed.", "The values leave out spin–orbit coupling.", "The remaining notes are on the crystal's structure and ground state.", "The magnetic orders were compared without spin–orbit coupling, which is strong on Ir, and can change which is lowest.", "r²SCAN can choose the wrong magnetic order, or give one to a crystal that really has none."], "caution": "Some of these results are doubtful; see the notes after them.", "structure": {"cell": {"a": 5.146, "c": 10.644}, "sites": [["Ag", "4e", 0, 0, 0.3366], ["Ir", "2a", 0, 0, 0], ["F", "4f", 0.2659, 0.2659, 0], ["F", "8j", 0.3227, 0.3227, 0.3611]], "relaxed_in": "r²SCAN", "starting_structure": "a calculated one from the Open Quantum Materials Database"}, "values": {"conductivity_W_per_m_K": null}, "ground_state": {"method": "r²SCAN", "program": "our DFT code", "energy_above_hull_meV_per_atom": 0, "magnetic_order": "antiferromagnetic", "kind_of_order_is_decided_in_this_method": false}, "notes_on_the_results": {"notes": ["No conductivity was calculated, since the Boltzmann equation needs every phonon to be real.", "There are imaginary modes at 8 of the 8 wavevectors that were calculated. The lowest calculated mode is 644i cm⁻¹ at Γ. It has 99% of its kinetic energy on F. F moves furthest. So the crystal, as calculated, would distort at 0 K.", "In a magnet with a gap, an imaginary mode of over half the spectrum's highest frequency may mean that the electrons' calculated state is itself unstable, or nearly so, to another order of charges or orbitals. Its size may then be far off, and it needn't show that the real crystal distorts.", "The remaining notes are on the crystal's structure and ground state.", "The magnetic order is undecided, since the lowest states are too close to rank with confidence.", "The gap depends on the order: in r²SCAN and on the same k-points, another state, with a net moment of 1.0 μB per formula unit, has a gap that is 0.11 eV narrower.", "The ground state's band edges weren't searched for again with spin–orbit coupling, so its gap with that may be too wide.", "Without a U, the gap in r²SCAN of a compound with moments on an open d shell can be several times too narrow."]}, "run_times": {"this_property": ["Our DFT code, r²SCAN single point, 132 runs (spin-polarised): from 72 s (36 atoms, 96 k-points) to 12 min (72 atoms, 48 k-points) on 16 vCPUs, summing to 12 h.", "Our DFT code, PBEsol+U single point, 2 runs (36 atoms, 24 k-points, spin-polarised): 82 s to 1.9 min each on 4 vCPUs (Intel Xeon).", "Our DFT code, PBEsol+U single point, 2 runs (36 atoms, spin-polarised): 56 s (72 k-points) and 63 s (96 k-points) on 16 vCPUs (Intel Xeon).", "Our DFT code, PBEsol+U search for the lowest filling of the orbitals (36 atoms, 4 k-points, spin-polarised, light settings): 5.9 min on 4 vCPUs (Intel Xeon).", "Our DFT code, PBEsol+U relaxation (36 atoms, 32 k-points, spin-polarised, 10 steps): 1.8 min on 16 vCPUs (Intel Xeon).", "Our DFT code, PBEsol+U single point with band energies, 2 runs (36 atoms, 72 k-points, spin-polarised): 52 s (bands at 15 k-points) and 2.8 min (bands at 69 k-points) on 16 vCPUs (Intel Xeon).", "Our DFT code, PBEsol+U DFPT permittivity and Born charges with their ground state (36 atoms, 72 k-points, further k-points of its own for the field's response, spin-polarised): 8.1 min on 16 vCPUs (Intel Xeon).", "phonopy, phonon spectrum and thermal properties from given force constants (18 atoms): 4 s on 4 vCPUs (AMD EPYC).", "phonopy, phonon density of states from given force constants (18 atoms): 2 s on 4 vCPUs (AMD EPYC).", "Together these used 204 vCPU-hours."]}}